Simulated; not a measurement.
{"formula": "ZrSe3", "space_group": "P2_1/m", "property": "the electronic and static permittivities, Born charges and optical vibrations at Γ", "method": {"name": "the dielectric response, starting from the crystal as relaxed in BLYP", "program": "our DFT code", "run_in": "BLYP", "as_run": ["Our DFT code calculated the response to a field and the vibrations at Γ by perturbation theory in BLYP, for the relaxed crystal. The k-mesh may be coarse for the vibrations. It wasn't refined further, since a small error in their forces would change the static permittivity by under 4%."], "by_quantity": ["birefringence: BLYP, of the electrons alone, at long wavelengths; in size", "refractive index: BLYP, of the electrons alone, at long wavelengths"], "in_general": "Perturbation theory gives the electronic permittivity and, except in most magnets, the Born charges. Where it can't take the ground state's functional, another stands in. Harmonic vibrations give the ions' part. Against measurements, r²SCAN's electronic permittivity was typically 5% off (HSE06's 2%), at worst 31% high or 66% low, and the top frequency 3%. Across 120 crystals, r²SCAN's static permittivity was typically 4% off below 20, and 21% above. Our DFT code gives the electrons' response and force constants. A repeat uses VASP. Our own scripts take slopes where runs give only forces or Berry phases, impose symmetry and sum rules, find the modes, and apply Gonze and Lee's formulas.", "caveats": ["In our tests r²SCAN's ε∞ was 7% above measurement in GaAs, but 29% in Cu₂O, whose band edge has d states."]}, "notes": ["Our DFT code calculated the response to a field and the vibrations at Γ by perturbation theory in BLYP, for the relaxed crystal. The k-mesh may be coarse for the vibrations. It wasn't refined further, since a small error in their forces would change the static permittivity by under 4%."], "caution": "Some of these results are doubtful; see the notes after them.", "structure": {"cell": {"a": 5.651, "b": 3.862, "c": 15.94, "beta": 92.87}, "sites": [["Zr", "2e", 0.2367, 0.25, 0.4056], ["Se", "2e", -0.0106, 0.25, 0.6985], ["Se", "2e", 0.5666, 0.25, 0.6985], ["Se", "2e", 0.7456, 0.25, 0.4686]], "relaxed_in": "BLYP", "starting_structure": "a measured one from the Crystallography Open Database"}, "values": {"electronic_permittivity": 5.26, "static_permittivity": 7.8, "refractive_index": 2.294, "birefringence": 1.203, "lowest_optical_vibration_at_Γ_in_cm⁻¹": 36, "highest_vibration_at_Γ_without_the_longitudinal_shift_in_cm⁻¹": 284, "highest_vibration_at_Γ_with_the_longitudinal_shift_in_cm⁻¹": 285}, "notes_on_the_results": {"notes": ["Electronic permittivity ε∞, with the ions held: 6.92 along b, and from 2.04 to 6.82 in the plane of a and c, with a mean of 5.26. Well below the gap and above the vibrations, the mean gives a refractive index of 2.294, and the birefringence is 1.203. Light that passes straight through the layers has indices of 2.612 and 2.631, which differ by 0.019. In BLYP, whose gaps are usually too narrow, the least direct gap is only 0.84 eV, so the index and the figures that follow from it may be too large. In our tests r²SCAN's ε∞ was 7% above measurement in GaAs, but 29% in Cu₂O, whose band edge has d states.", "Born charges in e, as means over directions: Zr +3.03 (principal values +0.62, +2.59 and +5.90), Se1 −0.66 (principal values −1.60, −0.34 and −0.03), Se2 −0.66 (principal values −1.60, −0.34 and −0.03), Se3 −1.72 (principal values −2.69, −2.10 and −0.35).", "Static permittivity, with the ions free and the cell held: 12.8 along b, and from 2.07 to 8.53 in the plane of a and c, with a mean of 7.81. For a field straight across the layers it is 2.07. Of the 2.55 that the ions add to the mean, 1.94 comes from the vibration at 161 cm⁻¹ (kinetic energy 72% Zr and 28% Se), 0.33 from that at 109 cm⁻¹ (98% Se) and 0.23 from that at 191 cm⁻¹ (65% Zr and 35% Se). The polar vibrations' mean frequency, weighted by what each adds and taken over inverse squares, is 151 cm⁻¹.", "Optical vibrations at Γ, without the longitudinal shift, run from 36 to 284 cm⁻¹, and number 21. The lowest one's kinetic energy is 96% Se, and the highest one's 86% Se and 14% Zr. With the field that a long polar wave brings, the highest frequency in any direction is 285 cm⁻¹."], "on_the_method": {"caveats": ["In BLYP, whose gaps are usually too narrow, the least direct gap is only 0.84 eV, so the index and the figures that follow from it may be too large.", "Its layers, chains or molecules are all but unbound in this functional, so its volume probably depends on where the relaxation stopped."]}}, "run_times": {"this_calculation": ["Our DFT code, BLYP DFPT Γ-point phonons, permittivity and Born charges with their ground state (8 atoms, 70 k-points, further k-points of its own for the field's response): 71 s on 16 vCPUs (Intel Xeon)."]}}